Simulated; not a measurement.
{"material": "amorphous Bi₆₁Ta₃₉ oxide", "family": "optical oxide films and glasses", "design": {"base": "Bi", "second": "Ta", "second_percent": 39, "third": null, "third_percent": 0, "fourth": null, "fourth_percent": 0}, "nominal_atomic_percent": {"Bi": 21.11, "O": 65.4, "Ta": 13.49}, "method": "One cell of this glass, which learned potentials quenched from the melt and DFT then relaxed. One cell's values scatter about the glass's. Springs kept the hot anions from pairing. So fast a quench leaves more disorder than a real glass has, and the composition may really crystallise or unmix. VASP then calculated the cells in r²SCAN+rVV10 at one k-point, without spin. A learned potential proposes how the ions follow a strain or a field, and directions in which it slides are pinned. That can leave one cell's modulus a fifth too high. The moduli are Voigt's averages, an upper bound. Neighbours are counted within 1.32 times the cation's usual distance to its three nearest anions, and their means are over the cations. The mean bond length averages each kind of bond's median. The formation energy is from the elements' crystals and molecules, with no correction. The electrons' responses are plain r²SCAN's. The spectrum is of independent electrons on a finer mesh, with the empty bands raised by HSE06's shift. Tauc's line is fitted where α is 30,000 to 200,000 per cm, and no gap is given where it ends well below the cells' lowest transitions. The index is at 633 nm, from ε∞ in a finite field, with that spectrum's dispersion.", "check_against_measurements": {"summary": "Against measurements on dense films and bulk glasses of oxides and oxynitrides, this method's mean error, and its root-mean-square error in a change, were: density 1% low and 5% (45 cases); Young's modulus 18% low and 21% (29 cases); index 1% high and 3% (34 cases); dielectric constant κ 3% low and 37% (76 cases); Tauc gap 13% low and 23% (31 cases, and 1 with no value). Over amorphous materials of all sorts, they were 1% high and 2% for 50 bond lengths, and 1% high and 13% for 53 coordination numbers. No formation energy or thermal conductivity was compared.", "properties": {"density": {"bar": "met", "least_change_taken_as_resolved": "12%"}, "Young's modulus": {"bar": "missed, with an error in a change of 21% (23% among films), against a bar of 11% and 64% for predicting no change", "least_change_taken_as_resolved": "26%"}, "refractive index": {"bar": "missed, with an error in a change of 4.1% among films, against a bar of 3.5% and 19% for predicting no change", "least_change_taken_as_resolved": "7%"}, "dielectric constant κ": {"bar": "missed, with an error in a change of 37% (45% among films), against a bar of 15% and 90% for predicting no change", "least_change_taken_as_resolved": "57%"}, "Tauc gap": {"bar": "missed, with an error in a change of 23%, against a bar of 9% and 39% for predicting no change", "least_change_taken_as_resolved": "26%"}, "mean bond length": {"bar": "missed, with an error in a change of 2.7% among films, against a bar of 2% and 22% for predicting no change", "least_change_taken_as_resolved": "4%"}, "mean coordination number": {"bar": "missed, with an error in a change of 13% (15% among films), against a bar of 10% and 69% for predicting no change", "least_change_taken_as_resolved": "17%"}}}, "atoms_in_the_cell": {"Bi": 22, "O": 68, "Ta": 14}, "density_g_per_cm3": 8.521, "youngs_modulus_gpa": 60.801, "mean_coordination": 5.806, "mean_bond_length_angstrom": 2.192, "formation_energy_ev_per_atom": -2.165, "bulk_modulus_gpa": 54.662, "shear_modulus_gpa": 23.125, "failures": [], "structure_from_the_learned_potential": {"cubic_cell_side_angstrom": 11.839, "positions_angstrom": {"Bi": [[2.774, 5.675, 5.483], [7.165, 0.392, 7.404], [10.69, 0.43, 7.67], [8.888, 9.578, 2.092], [8.745, 3.149, 9.587], [0.732, 4.993, 2.725], [2.226, 10.276, 5.215], [5.729, 10.795, 4.038], [7.802, 3.415, 1.742], [11.521, 7.897, 4.898], [6.74, 5.913, 11.075], [0.03, 4.062, 10.945], [1.726, 7.869, 8.373], [0.59, 11.435, 2.415], [5.529, 2.571, 4.821], [6.909, 5.651, 7.463], [9.096, 4.239, 5.071], [5.966, 1.579, 11.157], [3.812, 1.091, 8.159], [5.09, 9.371, 9.843], [8.214, 8.986, 6.658], [8.757, 9.14, 10.127]], "O": [[9.373, 2.367, 3.77], [11.27, 9.413, 11.403], [11.004, 6.856, 10.061], [8.975, 1.476, 8.189], [5.039, 1.106, 6.416], [11.315, 2.427, 7.339], [1.362, 7.503, 11.741], [6.806, 3.572, 11.527], [3.446, 3.166, 7.808], [1.359, 9.955, 9.425], [9.084, 5.004, 7.259], [6.818, 8.514, 10.748], [1.26, 8.61, 6.41], [1.804, 0.652, 10.62], [6.674, 7.874, 7.614], [5.258, 6.584, 5.841], [4.0, 7.712, 10.501], [9.54, 7.871, 7.885], [0.674, 9.587, 3.937], [10.225, 8.127, 3.019], [5.276, 5.081, 9.544], [3.548, 3.31, 1.117], [3.769, 8.91, 5.017], [9.24, 0.259, 5.716], [7.755, 7.548, 2.61], [10.256, 11.213, 3.161], [3.545, 8.527, 1.252], [5.96, 1.279, 9.046], [2.89, 5.752, 8.04], [5.944, 10.138, 6.616], [1.162, 6.53, 4.17], [7.913, 6.452, 5.531], [3.23, 4.327, 3.84], [10.542, 4.374, 9.268], [7.821, 10.62, 3.693], [2.499, 5.827, 1.774], [7.074, 3.589, 5.763], [1.582, 10.478, 0.726], [1.419, 4.083, 5.928], [1.824, 1.23, 7.057], [4.755, 5.858, 0.711], [3.839, 2.601, 10.386], [11.321, 0.103, 0.581], [5.453, 10.534, 1.97], [10.201, 2.516, 11.108], [5.206, 6.064, 3.287], [3.75, 8.519, 7.76], [5.776, 3.527, 2.548], [4.316, 10.639, 11.328], [6.895, 1.066, 4.112], [10.908, 11.79, 9.904], [8.786, 10.72, 11.566], [10.471, 5.524, 3.581], [8.031, 1.283, 10.724], [2.649, 5.326, 10.829], [11.761, 6.276, 7.367], [8.726, 5.186, 0.831], [3.333, 0.646, 1.087], [9.469, 7.674, 0.57], [6.306, 8.587, 4.589], [11.335, 6.151, 1.307], [8.201, 10.405, 8.346], [1.391, 3.512, 9.295], [8.77, 0.916, 1.574], [1.01, 2.657, 0.523], [8.111, 5.935, 9.43], [2.94, 10.831, 3.129], [7.975, 5.176, 3.302]], "Ta": [[2.66, 1.971, 11.836], [0.639, 10.983, 10.781], [9.392, 6.379, 2.218], [4.227, 4.672, 2.208], [5.028, 8.445, 6.377], [3.188, 6.956, 0.228], [8.887, 0.552, 3.911], [11.321, 7.588, 11.713], [3.482, 4.543, 9.347], [6.692, 6.8, 4.083], [10.224, 6.103, 8.328], [3.669, 10.454, 1.315], [9.563, 0.611, 11.77], [1.264, 2.967, 7.411]]}}, "structure_relaxed_by_dft": {"cubic_cell_side_angstrom": 11.7, "positions_angstrom": {"Bi": [[2.878, 5.948, 5.243], [6.927, 0.313, 7.421], [10.486, 0.773, 7.405], [8.958, 9.565, 2.014], [8.433, 3.035, 9.779], [0.818, 4.754, 2.701], [2.313, 9.975, 5.212], [5.722, 10.763, 3.973], [7.751, 3.088, 1.732], [11.424, 7.778, 4.456], [6.721, 5.934, 11.071], [0.323, 4.414, 10.771], [1.823, 7.831, 8.353], [0.679, 11.371, 2.477], [5.392, 2.614, 4.852], [6.756, 5.434, 7.381], [9.11, 4.176, 5.196], [5.705, 1.27, 11.12], [3.478, 1.358, 7.962], [4.968, 9.338, 9.66], [8.314, 8.779, 6.627], [8.552, 8.822, 10.091]], "O": [[9.329, 2.345, 3.8], [10.991, 9.195, 11.114], [11.031, 6.538, 10.152], [8.745, 1.562, 8.187], [4.866, 1.001, 6.283], [10.737, 2.775, 6.628], [1.29, 7.507, 0.275], [6.639, 3.249, 11.502], [4.004, 3.39, 7.598], [1.307, 9.926, 9.321], [8.854, 4.708, 7.425], [6.504, 8.18, 10.672], [1.262, 8.245, 6.185], [1.521, 0.786, 10.616], [6.62, 7.758, 7.546], [5.35, 6.401, 5.687], [3.54, 7.854, 10.185], [9.733, 7.656, 7.792], [0.775, 9.545, 3.791], [10.718, 7.897, 2.21], [5.234, 5.213, 9.522], [3.76, 3.251, 0.971], [3.77, 8.509, 4.883], [9.159, 0.227, 5.778], [8.105, 7.544, 2.867], [10.31, 11.09, 3.38], [3.687, 8.475, 1.161], [5.582, 0.978, 8.999], [3.002, 5.906, 7.778], [5.878, 10.065, 6.484], [1.313, 6.608, 3.778], [7.963, 6.343, 5.631], [3.372, 4.399, 3.733], [10.35, 4.064, 9.431], [7.815, 10.47, 3.7], [2.517, 5.606, 1.594], [7.016, 3.606, 5.78], [1.571, 10.33, 0.713], [1.397, 4.344, 5.501], [1.51, 1.864, 6.929], [4.726, 5.894, 0.561], [3.526, 2.668, 10.138], [11.021, 11.465, 0.774], [5.483, 10.681, 1.834], [9.644, 2.344, 11.448], [5.358, 6.127, 3.03], [3.719, 8.641, 7.584], [5.777, 3.48, 2.63], [4.231, 10.677, 11.128], [6.823, 1.077, 4.144], [10.566, 11.658, 10.032], [8.426, 10.334, 11.599], [10.468, 5.573, 3.577], [7.726, 0.886, 10.584], [2.514, 5.466, 10.541], [11.484, 5.446, 7.387], [8.589, 4.891, 0.85], [3.136, 0.676, 1.158], [9.116, 7.366, 0.416], [6.37, 8.468, 4.6], [11.157, 5.593, 1.097], [8.059, 10.168, 8.296], [1.472, 3.829, 8.824], [8.622, 0.606, 1.741], [1.045, 2.897, 0.735], [8.167, 6.04, 9.413], [3.06, 10.641, 3.145], [7.949, 5.113, 3.304]], "Ta": [[2.553, 2.048, 0.046], [0.537, 10.846, 10.741], [9.303, 6.121, 2.12], [4.328, 4.66, 2.104], [5.118, 8.341, 6.283], [3.114, 6.931, 0.177], [8.841, 0.531, 3.894], [11.133, 7.509, 0.17], [3.499, 4.587, 9.061], [6.785, 6.66, 4.09], [9.988, 5.855, 8.48], [3.679, 10.392, 1.301], [9.362, 0.447, 11.626], [0.719, 3.586, 7.045]]}}, "run_times": ["melt and quench on the learned potential PET-MAD-S 1.6, 6 runs (98 to 104 atoms): 3,955 to 10,203 s each on 4 vCPUs (AMD EPYC, Intel Xeon).", "r²SCAN+rVV10 relaxation in VASP, 6 runs (98 to 104 atoms): 456 to 6,449 s each on 16 vCPUs (AMD EPYC, Intel Xeon).", "r²SCAN response to a field in VASP, 3 runs (98 to 99 atoms): 2,312 to 3,804 s each on 16 vCPUs (AMD EPYC, Intel Xeon).", "r²SCAN response to a field in VASP (again, by damped steps, as the Born charges had missed their sum rule), with no result, 2 runs: 3,888 to 4,682 s each on 16 vCPUs (AMD EPYC).", "r²SCAN+rVV10 elastic constants in VASP, 5 runs (98 to 104 atoms): 596 to 2,002 s each on 16 vCPUs (AMD EPYC, Intel Xeon).", "HSE06 levels in VASP, 4 runs (98 to 99 atoms): 241 to 803 s each on 16 vCPUs (AMD EPYC, Intel Xeon).", "r²SCAN optical spectrum in VASP, 4 runs (98 to 99 atoms): 518 to 927 s each on 16 vCPUs (AMD EPYC, Intel Xeon).", "r²SCAN response to a field in VASP (again, by damped steps, as the Born charges had missed their sum rule) (98 atoms): 1,764 s on 16 vCPUs (Intel Xeon).", "r²SCAN+rVV10 elastic constants in VASP, with no result: 1,018 s on 16 vCPUs (Intel Xeon).", "r²SCAN+rVV10 force constants in VASP (99 atoms): 659 s on 16 vCPUs (AMD EPYC).", "r²SCAN response to a field in VASP, with no result: 7,676 s on 16 vCPUs (AMD EPYC)."]}